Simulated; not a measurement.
{"series": "Zn0.67Mg0.33O with n Ti on cation sites and n cation vacancies, in a cell of 48 formula units, stress-free", "what_changes": "the number n", "about": "These values are gathered from the members' own records, and the series may have further members that aren't given here. A pair of members is compared in the methods that have both. The methods disagree on it if two put it in opposite orders, each by more than any stated margin, and it's otherwise too close to tell if one is within that margin. Signs are counted likewise. A percentage is null where the mean size is within the margin. Agreement between methods doesn't show that they're right.", "quantities": [{"quantity": "the rock salt phase's energy over the wurtzite phase's, in meV per formula unit", "methods_and_checks": ["DFT, from structures that the learned potential PET-MAD proposed. Each semilocal functional has its own relaxations, and any other method is a single point on those of r²SCAN+rVV10. Rock salt's cations are always quasi-random. The nearest checks against measurements follow, for r²SCAN+rVV10. The dopant's share past which rock salt is lower than wurtzite, against where it first appears in films: 33% off on 4 values (mark 25%). This missed our marks. It's 49% against 35 to 40% in AlScN, 37% against 58% in ZnMgO, and 19% against 30% in AlCrN."], "members": [{"member": "n = 0 (Zn32Mg16O48)", "r²SCAN+rVV10": 15.5, "r²SCAN": 65.0, "PBEsol": 72.9, "LDA": 50.8, "HSE06": 116.6}, {"member": "n = 1 (Zn30Mg16TiO48)", "r²SCAN+rVV10": -20.3, "r²SCAN": 28.9, "PBEsol": 38.1, "LDA": 11.9, "HSE06": 79.5}, {"member": "n = 2 (Zn28Mg16Ti2O48)", "note": "The wurtzite phase isn't kept in r²SCAN and PBEsol.", "r²SCAN+rVV10": -37.4, "LDA": -7.8, "HSE06": 51.5}], "agreement": {"margin": 2.0, "all methods": {"on_each_member's_sign": {"agree": 1, "disagree": 2}, "on_each_pair's_order": {"agree": 3, "disagree": 0}}, "LDA against r²SCAN+rVV10": {"on_each_member's_sign": {"agree": 2, "disagree": 1}, "on_each_pair's_order": {"agree": 3, "disagree": 0}, "mean_difference": 32.4, "mean_absolute_difference_as_percent_of_the_mean_size": 132.7, "mean_absolute_difference_in_changes_between_members_as_percent_of_their_mean_size": 10.8}, "HSE06 against r²SCAN+rVV10": {"on_each_member's_sign": {"agree": 1, "disagree": 2}, "on_each_pair's_order": {"agree": 3, "disagree": 0}, "mean_difference": 96.6, "mean_absolute_difference_as_percent_of_the_mean_size": 395.9, "mean_absolute_difference_in_changes_between_members_as_percent_of_their_mean_size": 23.1}, "r²SCAN against r²SCAN+rVV10": {"on_each_member's_sign": {"agree": 1, "disagree": 1}, "on_each_pair's_order": {"agree": 1, "disagree": 0}, "mean_difference": 49.4, "mean_absolute_difference_as_percent_of_the_mean_size": 275.7, "mean_absolute_difference_in_changes_between_members_as_percent_of_their_mean_size": 0.8}, "PBEsol against r²SCAN+rVV10": {"on_each_member's_sign": {"agree": 1, "disagree": 1}, "on_each_pair's_order": {"agree": 1, "disagree": 0}, "mean_difference": 57.9, "mean_absolute_difference_as_percent_of_the_mean_size": 323.5, "mean_absolute_difference_in_changes_between_members_as_percent_of_their_mean_size": 2.8}}}, {"quantity": "the wurtzite phase's gap, in eV", "methods_and_checks": ["DFT, from structures that the learned potential PET-MAD proposed. Each semilocal functional has its own relaxations, and any other method is a single point on those of r²SCAN+rVV10. The gap counts a defect's level. The nearest checks against measurements follow. The HSE06 gap, against AlScN, AlBN, AlYN and ZnMgO films: 12% off on 13 values (mark 10%); the changes are 39% off; 7 of 8 go the right way. This missed our marks."], "members": [{"member": "n = 0 (Zn32Mg16O48)", "r²SCAN+rVV10": 2.03, "r²SCAN": 2.07, "PBEsol": 1.48, "LDA": 1.59, "HSE06": 3.34}, {"member": "n = 1 (Zn30Mg16TiO48)", "r²SCAN+rVV10": 1.77, "r²SCAN": 1.8, "PBEsol": 1.23, "LDA": 1.34, "HSE06": 3.0}, {"member": "n = 2 (Zn28Mg16Ti2O48)", "note": "The wurtzite phase isn't kept in r²SCAN and PBEsol.", "r²SCAN+rVV10": 2.12, "LDA": 1.7, "HSE06": 3.36}], "agreement": {"margin": 0.03, "all methods": {"on_each_member's_sign": {"agree": 3, "disagree": 0}, "on_each_pair's_order": {"agree": 2, "disagree": 0, "too_close_to_tell": 1}}, "LDA against r²SCAN+rVV10": {"on_each_member's_sign": {"agree": 3, "disagree": 0}, "on_each_pair's_order": {"agree": 3, "disagree": 0}, "mean_difference": -0.43, "mean_absolute_difference_as_percent_of_the_mean_size": 21.8, "mean_absolute_difference_in_changes_between_members_as_percent_of_their_mean_size": 5.7}, "HSE06 against r²SCAN+rVV10": {"on_each_member's_sign": {"agree": 3, "disagree": 0}, "on_each_pair's_order": {"agree": 2, "disagree": 0, "too_close_to_tell": 1}, "mean_difference": 1.26, "mean_absolute_difference_as_percent_of_the_mean_size": 63.9, "mean_absolute_difference_in_changes_between_members_as_percent_of_their_mean_size": 22.9}, "r²SCAN against r²SCAN+rVV10": {"on_each_member's_sign": {"agree": 2, "disagree": 0}, "on_each_pair's_order": {"agree": 1, "disagree": 0}, "mean_difference": 0.035, "mean_absolute_difference_as_percent_of_the_mean_size": 1.8, "mean_absolute_difference_in_changes_between_members_as_percent_of_their_mean_size": 3.8}, "PBEsol against r²SCAN+rVV10": {"on_each_member's_sign": {"agree": 2, "disagree": 0}, "on_each_pair's_order": {"agree": 1, "disagree": 0}, "mean_difference": -0.545, "mean_absolute_difference_as_percent_of_the_mean_size": 28.7, "mean_absolute_difference_in_changes_between_members_as_percent_of_their_mean_size": 3.8}}}, {"quantity": "the barrier to uniform reversal by the layered hexagonal structure, in meV per formula unit", "methods_and_checks": ["DFT, from structures that the learned potential PET-MAD proposed. Each semilocal functional has its own relaxations, and any other method is a single point on those of r²SCAN+rVV10. A barrier is its top over the starting state, so it leaves out the larger climb from any lower structure on the way. Barriers have no measured values. The nearest checks against measurements follow, for r²SCAN+rVV10. The steepest slope of a uniform reversal's energy against its polarisation, in stress-free cells, against alloy films' coercive fields: 4.0 times as large on 9 values (mark 50%). This missed our marks. In clamped AlScN it's 6 times. Films switch by nuclei and moving walls. That slope's relative changes, against those of coercive fields: the changes are 39% off; 12 of 14 go the right way. This met our marks."], "members": [{"member": "n = 0 (Zn32Mg16O48)", "r²SCAN+rVV10": 51.2, "r²SCAN": 59.8, "PBEsol": 59.3, "LDA": 56.4, "HSE06": 70.0}, {"member": "n = 1 (Zn30Mg16TiO48)", "r²SCAN+rVV10": 30.2, "r²SCAN": 38.8, "PBEsol": 38.8, "LDA": 33.8, "HSE06": 48.2}, {"member": "n = 2 (Zn28Mg16Ti2O48)", "note": "The wurtzite phase isn't kept in r²SCAN and PBEsol.", "r²SCAN+rVV10": 8.3, "LDA": 12.7, "HSE06": 18.9}], "agreement": {"margin": 2.0, "all methods": {"on_each_member's_sign": {"agree": 3, "disagree": 0}, "on_each_pair's_order": {"agree": 3, "disagree": 0}}, "LDA against r²SCAN+rVV10": {"on_each_member's_sign": {"agree": 3, "disagree": 0}, "on_each_pair's_order": {"agree": 3, "disagree": 0}, "mean_difference": 4.4, "mean_absolute_difference_as_percent_of_the_mean_size": 14.7, "mean_absolute_difference_in_changes_between_members_as_percent_of_their_mean_size": 3.7}, "HSE06 against r²SCAN+rVV10": {"on_each_member's_sign": {"agree": 3, "disagree": 0}, "on_each_pair's_order": {"agree": 3, "disagree": 0}, "mean_difference": 15.8, "mean_absolute_difference_as_percent_of_the_mean_size": 52.8, "mean_absolute_difference_in_changes_between_members_as_percent_of_their_mean_size": 19.1}, "r²SCAN against r²SCAN+rVV10": {"on_each_member's_sign": {"agree": 2, "disagree": 0}, "on_each_pair's_order": {"agree": 1, "disagree": 0}, "mean_difference": 8.6, "mean_absolute_difference_as_percent_of_the_mean_size": 21.1, "mean_absolute_difference_in_changes_between_members_as_percent_of_their_mean_size": 0.0}, "PBEsol against r²SCAN+rVV10": {"on_each_member's_sign": {"agree": 2, "disagree": 0}, "on_each_pair's_order": {"agree": 1, "disagree": 0}, "mean_difference": 8.35, "mean_absolute_difference_as_percent_of_the_mean_size": 20.5, "mean_absolute_difference_in_changes_between_members_as_percent_of_their_mean_size": 2.4}}}, {"quantity": "the barrier on the lowest free path found, in meV per formula unit", "methods_and_checks": ["DFT, from structures that the learned potential PET-MAD proposed. Each semilocal functional has its own relaxations, and any other method is a single point on those of r²SCAN+rVV10. A barrier is its top over the starting state, so it leaves out the larger climb from any lower structure on the way. On a free path the rows of atoms needn't reverse in step, so its barrier depends on the cell's size. The main method is r²SCAN+rVV10. The other methods have only the saddle that is highest in the main one. Barriers have no measured values. The nearest checks against measurements follow, for r²SCAN+rVV10. The steepest slope of a uniform reversal's energy against its polarisation, in stress-free cells, against alloy films' coercive fields: 4.0 times as large on 9 values (mark 50%). This missed our marks. In clamped AlScN it's 6 times. Films switch by nuclei and moving walls. That slope's relative changes, against those of coercive fields: the changes are 39% off; 12 of 14 go the right way. This met our marks."], "members": [{"member": "n = 0 (Zn32Mg16O48)", "note": "Its rows are in step at its top.", "r²SCAN+rVV10": 51.1, "r²SCAN": 59.8, "PBEsol": 59.3, "LDA": 56.3, "HSE06": 70.0}, {"member": "n = 1 (Zn30Mg16TiO48)", "r²SCAN+rVV10": 26.3, "r²SCAN": 34.4, "PBEsol": 34.5, "LDA": 29.7, "HSE06": 43.6}, {"member": "n = 2 (Zn28Mg16Ti2O48)", "note": "The wurtzite phase isn't kept in r²SCAN and PBEsol.", "r²SCAN+rVV10": 4.7, "LDA": 8.7, "HSE06": 14.8}], "agreement": {"margin": 2.0, "all methods": {"on_each_member's_sign": {"agree": 3, "disagree": 0}, "on_each_pair's_order": {"agree": 3, "disagree": 0}}, "LDA against r²SCAN+rVV10": {"on_each_member's_sign": {"agree": 3, "disagree": 0}, "on_each_pair's_order": {"agree": 3, "disagree": 0}, "mean_difference": 4.2, "mean_absolute_difference_as_percent_of_the_mean_size": 15.3, "mean_absolute_difference_in_changes_between_members_as_percent_of_their_mean_size": 3.9}, "HSE06 against r²SCAN+rVV10": {"on_each_member's_sign": {"agree": 3, "disagree": 0}, "on_each_pair's_order": {"agree": 3, "disagree": 0}, "mean_difference": 15.4, "mean_absolute_difference_as_percent_of_the_mean_size": 56.4, "mean_absolute_difference_in_changes_between_members_as_percent_of_their_mean_size": 19.0}, "r²SCAN against r²SCAN+rVV10": {"on_each_member's_sign": {"agree": 2, "disagree": 0}, "on_each_pair's_order": {"agree": 1, "disagree": 0}, "mean_difference": 8.4, "mean_absolute_difference_as_percent_of_the_mean_size": 21.7, "mean_absolute_difference_in_changes_between_members_as_percent_of_their_mean_size": 2.4}, "PBEsol against r²SCAN+rVV10": {"on_each_member's_sign": {"agree": 2, "disagree": 0}, "on_each_pair's_order": {"agree": 1, "disagree": 0}, "mean_difference": 8.2, "mean_absolute_difference_as_percent_of_the_mean_size": 21.2, "mean_absolute_difference_in_changes_between_members_as_percent_of_their_mean_size": 0.0}}}, {"quantity": "the polarisation that reverses by the layered hexagonal structure, in μC/cm²", "methods_and_checks": ["DFT, from structures that the learned potential PET-MAD proposed. Each semilocal functional has its own relaxations, and any other method is a single point on those of r²SCAN+rVV10. The nearest checks against measurements follow, for r²SCAN+rVV10. The polarisation, against the remanent one of AlScN, AlBN, AlYN, AlGdN, GaScN and ZnMgO films: 7% off on 15 values (mark 10%); the changes are 37% off; 6 of 6 go the right way. This met our marks."], "members": [{"member": "n = 0 (Zn32Mg16O48)", "r²SCAN+rVV10": 82.5, "r²SCAN": 82.2, "PBEsol": 82.6, "LDA": 84.9}, {"member": "n = 1 (Zn30Mg16TiO48)", "r²SCAN+rVV10": 79.3, "r²SCAN": 79.5, "PBEsol": 80.0, "LDA": 81.7}, {"member": "n = 2 (Zn28Mg16Ti2O48)", "note": "The wurtzite phase isn't kept in r²SCAN and PBEsol.", "r²SCAN+rVV10": 68.7, "LDA": 70.9}], "agreement": {"margin": 0.3, "all methods": {"on_each_member's_sign": {"agree": 3, "disagree": 0}, "on_each_pair's_order": {"agree": 3, "disagree": 0}}, "LDA against r²SCAN+rVV10": {"on_each_member's_sign": {"agree": 3, "disagree": 0}, "on_each_pair's_order": {"agree": 3, "disagree": 0}, "mean_difference": 2.33, "mean_absolute_difference_as_percent_of_the_mean_size": 3.0, "mean_absolute_difference_in_changes_between_members_as_percent_of_their_mean_size": 1.4}, "r²SCAN against r²SCAN+rVV10": {"on_each_member's_sign": {"agree": 2, "disagree": 0}, "on_each_pair's_order": {"agree": 1, "disagree": 0}, "mean_difference": -0.05, "mean_absolute_difference_as_percent_of_the_mean_size": 0.3, "mean_absolute_difference_in_changes_between_members_as_percent_of_their_mean_size": 15.6}, "PBEsol against r²SCAN+rVV10": {"on_each_member's_sign": {"agree": 2, "disagree": 0}, "on_each_pair's_order": {"agree": 1, "disagree": 0}, "mean_difference": 0.4, "mean_absolute_difference_as_percent_of_the_mean_size": 0.5, "mean_absolute_difference_in_changes_between_members_as_percent_of_their_mean_size": 18.8}}}]}